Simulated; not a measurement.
{"formula": "Nb5Ge3", "space_group": "I4/mcm", "property": "relaxed structure and ground state", "method": {"name": "r²SCAN+D4", "program": "dft", "in_general": "The crystal is relaxed with density functional theory in a plane-wave PAW code, using r²SCAN+D4, with spin. That is r²SCAN, a meta-GGA functional, with the D4 correction for dispersion forces. DFT starts from a learned potential's guess (PET-MAD or PET-OMat) where that lies near the starting structure, and from the starting structure too where the guess goes far. A few collinear magnetic orders are tried wherever a moment survives, and the relaxation keeps the starting symmetry unless such an order lowers it. All this is at 0 K, for perfectly ordered crystals, without zero-point energy, spin–orbit coupling or a Hubbard U. D4 adds an attraction between pairs of atoms, whose strength goes by their elements, their numbers of neighbours and their estimated charges, and a term for triples. For many elements the pairs' strength can change abruptly with the number of neighbours, which put steps of up to 40 meV per atom in the energies of their measured crystals as we scaled the cells. Such steps turned up with Be, Na, Mg, K, Ca, Cr, Mn, Fe, Co, Ni, Rb, Sr, Tc, Ru, Pd, In, Sn, Cs, Ba, Eu, Re, Os, Tl and Pb, though seldom with some of them. Smaller ones, of up to about 7 meV per atom, also turned up with some of the other elements, most often Mo and W."}, "structure": {"cell": {"a": 10.171, "c": 5.126}, "sites": [["Nb", "4b", 0, 0.5, 0.25], ["Nb", "16k", 0.0758, 0.2222, 0], ["Ge", "4a", 0, 0, 0.25], ["Ge", "8h", 0.1654, 0.6654, 0]], "relaxed_in": "r²SCAN+D4", "starting_structure": "a calculated one from the Materials Project", "before_relaxation": {"space_group": "I4/mcm", "cell": {"a": 10.213, "c": 5.162}, "sites": [["Nb", "4b", 0, 0.5, 0.25], ["Nb", "16k", 0.0757, 0.2223, 0], ["Ge", "4a", 0, 0, 0.25], ["Ge", "8h", 0.1652, 0.6652, 0]]}}, "values": {"volume_Å3_per_atom": 16.57, "density_g_per_cm3": 8.55, "formation_energy_eV_per_atom": -0.558, "band_gap_eV": 0.0, "magnetic_order": "none"}, "notes_on_the_results": {"notes": ["Relaxed Nb₅Ge₃: space group I4/mcm, 16 atoms in the primitive cell, 16.57 Å³ per atom, 8.55 g/cm³", "Neighbours: Nb1 has 10 Nb (2 at 2.56 and 8 at 3.20 Å) and 4 Ge at 2.70 Å. Nb2 has 6 Ge (1 at 2.69, 3 at 2.71 and 2 at 2.95 Å) and 9 Nb at 2.90 to 3.38 Å. Ge1 has 2 Ge at 2.56 Å and 8 Nb at 2.71 Å. Ge2 has 10 Nb at 2.69 to 2.95 Å.", "Formation energy: −0.558 eV per atom, from bcc Nb (space group Im-3m) and Ge (space group Fd-3m).", "Magnetism: no moments. No lower state came from starting with parallel spins.", "Band gap (r²SCAN+D4): none, so it is a metal. The density of states at the Fermi level, averaged over about 0.1 eV, is 0.45 per eV per atom."]}, "run_times": {"this_calculation": ["r²SCAN+D4 single point, 5 runs (16 atoms): from 11 s (45 k-points, spin-polarised) to 20 s (160 k-points, spin-polarised, light settings) on 4 vCPUs (AMD EPYC), summing to 76 s.", "r²SCAN+D4 relaxation (16 atoms, 160 k-points, 5 steps): 15 s on 16 vCPUs (AMD EPYC).", "r²SCAN+D4 single point with band energies (16 atoms, 160 k-points, bands at 129 k-points): 11 s on 16 vCPUs (AMD EPYC).", "Together these used 12 vCPU-minutes."]}}